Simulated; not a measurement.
{"formula": "RbCaIrH6", "space_group": "F-43m", "property": "refractive index and optical absorption", "method": {"name": "r²SCAN with spin–orbit coupling, by independent particles, with the shift that would give HSE06's gap without the coupling, and without excitons, local fields or phonons", "program": "dft", "known_error": "In our tests it missed 15 measured gaps of compounds of Tl, Pb or Bi by 0.4 eV on average, mostly too low, and eight refractive indices were 4% too high."}, "notes": ["Each transition is smeared by 0.1 eV, which limits how well an onset is placed.", "If this gap lies between the filled and the empty d levels of Ir, excitations within that shell can absorb light far below it.", "The onsets share the error of HSE06's gap. In our tests on nine compounds of Pd, Pt or Ir without moments, none an oxide, fluoride or chloride, HSE06 missed the measured gap by 0.3 eV on average, either way.", "The remaining notes are on the crystal's structure and ground state.", "The gap in r²SCAN is typically 20 to 30% too narrow, by our tests.", "With spin–orbit coupling a gap in r²SCAN is usually too narrow, so it needn't be nearer the real one than the gap without."], "caution": "The crystal's structure or ground state is in some doubt; see the notes after the results.", "values": {"refractive_index_at_long_wavelengths": 1.9, "electronic_permittivity": 3.6, "refractive_index_at_589_nm": 1.94, "abbe_number": 29, "onset_of_direct_absorption_at_1_per_μm_eV": 4.6, "onset_above_band_gap_eV": 0.49, "onset_of_direct_absorption_at_10_per_μm_eV": 5.32, "direct_absorption_at_589_nm_per_μm": 0, "efficiency_of_an_ideal_solar_cell_0.5_μm_thick_by_direct_absorption_percent": 0.0}, "structure": {"cell": {"a": 7.733}, "sites": [["Rb", "4a", 0, 0, 0], ["Ca", "4b", 0.5, 0.5, 0.5], ["Ir", "4c", 0.25, 0.25, 0.25], ["H", "24g", 0.0334, 0.25, 0.25]], "relaxed_in": "r²SCAN", "starting_structure": "a calculated one, made by putting other elements into a structure from the Materials Project or the Crystallography Open Database and relaxing it with the learned potential PET-OMat"}, "ground_state": {"method": "r²SCAN", "program": "dft", "energy_above_hull_meV_per_atom": 70, "magnetic_order": "none"}, "notes_on_the_results": {"notes": ["Every transition is moved up by 0.98 eV, which without the coupling would make the least direct gap 4.46 eV, as in HSE06. The coupling narrows r²SCAN's least direct gap by 0.26 eV, to 3.21 eV, which the shift makes 4.19 eV. It narrows r²SCAN's band gap by 0.31 eV, and the same change turns the 4.42 eV in HSE06 into 4.11 eV.", "Direct absorption that is under 1 per μm, but can still matter in a thick piece, begins at the least direct gap of 4.19 eV.", "Up to 11 eV, the mean ε₂, smoothed by 0.1 eV, has peaks of 6.5 at 6.8 eV and 6.3 at 9.3 eV.", "Without the coupling, by the same functional and shift, absorption would reach 1 per μm at 4.51 eV, which is 0.09 eV above its band gap of 4.42 eV; the index at 589 nm would be 1.94; the Abbe number would be 28.9; a film's efficiency would be 0.0%.", "The remaining notes are on the crystal's structure and ground state.", "The crystal lies 70 meV per atom above another structure of this formula, one from our own calculations in space group P2_1/m."]}, "run_times": {"this_property": ["r²SCAN single point (9 atoms, 5×5×5 k-mesh): 5 s on 4 vCPUs (Intel Xeon).", "HSE06 single point (9 atoms, 4×4×4 k-mesh): 7 s on 16 vCPUs (Intel Xeon).", "r²SCAN+SOC single point with band energies (9 atoms, 5×5×5 k-mesh, with a search for the band edges over many further k-points): 3 s on 16 vCPUs (Intel Xeon).", "r²SCAN+SOC single point with independent-particle optics (9 atoms, 5×5×5 k-mesh, 30×30×30 k-mesh for the optics, 116 bands): 3.9 min on 16 vCPUs (Intel Xeon).", "r²SCAN single point with independent-particle optics (9 atoms, 5×5×5 k-mesh, 30×30×30 k-mesh for the optics, 58 bands): 32 s on 16 vCPUs (Intel Xeon).", "r²SCAN single point with independent-particle optics (9 atoms, 5×5×5 k-mesh, 58 bands, k·p interpolation between the k-points): 22 s on 4 vCPUs (Intel Xeon).", "Together these used 76 vCPU-minutes."]}}